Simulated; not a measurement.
{"formula": "Nb3Br8", "space_group": "P-3m1", "property": "one free layer's structure and bands, and the energy to peel it off the crystal", "method": {"name": "r²SCAN+rVV10, with HSE06 for the gap that is marked so", "program": "dft", "known_error": "Layers with moments or a Hubbard U are all but untested against measurement, and in our tests of r²SCAN+rVV10 on others its exfoliation energies lay within the wide scatter of measurements for three crystals and 35% under the one measurement for a fourth, the gaps of 11 monolayers were on average a fifth narrower than tunnelling spectra give on a substrate (which itself narrows them), and the ionisation energies of three dichalcogenides were within 0.15 eV of the usual values on a substrate, so that with the narrow gaps their affinities came out 0.4 to 0.6 eV too large, while wide-gap BN's ionisation energy was 1.5 eV too small. Those tests were all without HSE06."}, "notes": ["The layer is polar, so its ionisation energies and affinities are for its lower face and then its upper one, by the heights in its structure.", "The layer's values leave out spin–orbit coupling.", "The free layer keeps the order of spins that it has within the crystal, though the crystal as a whole is antiferromagnetic, and no other was tried.", "The shortest contact between the crystal's layers is Br–Br.", "The layer was relaxed with about 14 Å of vacuum between its images, keeping its symmetry, and wasn't tested for distortions or unstable vibrations. Its cell is converged to about 0.3% by its stress, with any steps made between relaxations in fixed cells.", "The space group and the ground state are the bulk crystal's, as are the sizes of the errors in the later notes, though their warnings about the method hold for the layer too.", "The remaining notes are on the crystal's structure and ground state.", "r²SCAN+rVV10 can choose the wrong magnetic order, or give one to a crystal that really has none."], "caution": "Some of these results are doubtful; see the notes after them.", "structure": {"free_layer": {"layer_group_in_its_standard_setting": "p3m1", "cell": {"a": 7.09, "b": 7.09, "gamma": 120.0}, "columns": ["element", "x", "y", "height_Å", "moment_within_its_sphere_μB"], "atoms": [["Nb", 0.5321, 0.0642, 0.113, 0.19], ["Nb", 0.5321, 0.4679, 0.113, 0.19], ["Nb", 0.9358, 0.4679, 0.113, 0.19], ["Br", 0.6667, 0.3333, -1.874, -0.01], ["Br", 0.1642, 0.3283, -1.317, 0.01], ["Br", 0.1642, 0.8358, -1.317, 0.01], ["Br", 0.6717, 0.8358, -1.317, 0.01], ["Br", 0.3333, 0.6667, 1.522, -0.01], ["Br", 0.3348, 0.1674, 1.874, 0.03], ["Br", 0.8326, 0.1674, 1.874, 0.03], ["Br", 0.8326, 0.6653, 1.874, 0.03]], "relaxed_in": "r²SCAN+rVV10"}, "bulk_crystal": {"cell": {"a": 7.09, "c": 13.031}, "sites": [["Nb", "6i", 0.4679, 0.5321, 0.246], ["Br", "2d", "1/3", "2/3", 0.0942], ["Br", "2d", "1/3", "2/3", 0.646], ["Br", "6i", 0.1633, 0.8367, 0.8637], ["Br", "6i", 0.1673, 0.8327, 0.381]], "relaxed_in": "r²SCAN+rVV10", "starting_structure": "a calculated one from the Materials Cloud three-dimensional crystals database, as copied in the data set Massive Atomic Diversity"}}, "values": {"exfoliation_energy_meV_per_Å2": 16.4, "exfoliation_energy_meV_per_atom": 65, "exfoliation_energy_from_a_better_stacking_meV_per_Å2": 16.6, "layer_band_gap_eV": 0.62, "layer_gap_is_direct": false, "layer_least_direct_gap_within_one_spin_eV": 0.88, "layer_valence_top_at": "K", "layer_conduction_bottom_at": "M", "layer_band_gap_hse06_eV": 1.2, "layer_ionisation_energy_eV": [4.88, 4.83], "layer_electron_affinity_eV": [4.26, 4.21], "layer_step_in_vacuum_level_eV": 0.05, "layer_magnetic_order": "ferromagnetic", "layer_net_moment_μB_per_formula_unit": 1.0, "layer_thickness_between_outermost_nuclei_Å": 3.75, "layer_strain_when_freed_percent": 0.0, "layer_spacing_in_the_crystal_Å": 6.52, "shortest_contact_between_layers_Å": 3.66}, "ground_state": {"method": "r²SCAN+rVV10", "program": "dft", "energy_above_hull_meV_per_atom": 0, "magnetic_order": "antiferromagnetic", "kind_of_order_is_decided_in_this_method": false}, "notes_on_the_results": {"notes": ["By an estimate from runs of rigid layers, the crystal would gain 0.2 meV/Å² by sliding its layers to another stacking.", "The edges of the layer's gap belong to opposite spins.", "Where the edges lie is less sure than the gap, since other valleys may come close.", "In HSE06, by the DFT code, at the same positions and without spin–orbit coupling or a dipole correction, the layer's gap is 1.20 eV. The crystal's gap in HSE06 is 1.15 eV.", "The remaining notes are on the crystal's structure and ground state.", "The magnetic order is undecided, since the lowest states are too close to rank with confidence.", "The gap depends on the order: in r²SCAN+rVV10 and on the same k-points, another state, with a net moment of 1.0 μB per formula unit, has a gap that is 0.15 eV narrower.", "Where a spin is spread over several atoms, as here, the gap in r²SCAN+rVV10 was typically about half of HSE06's in our tests."]}, "run_times": {"this_property": ["r²SCAN+rVV10 single point, 10 runs (22 atoms, 75 k-points, spin-polarised): 16 to 65 s each on 16 vCPUs (AMD EPYC), summing to 6.2 min.", "r²SCAN+rVV10 single point, 2 runs (11 atoms, 25 k-points, spin-polarised, cell with vacuum): 31 to 33 s each on 4 vCPUs (AMD EPYC).", "r²SCAN+rVV10 relaxation in a fixed cell, 2 runs (11 atoms, 25 k-points, spin-polarised, cell with vacuum): 13 s (5 steps) and 17 s (6 steps) on 16 vCPUs (AMD EPYC).", "r²SCAN+rVV10 single point with band energies, 2 runs (11 atoms, 25 k-points, spin-polarised, cell with vacuum): 26 s (bands at 35 k-points) and 26 s (bands at 31 k-points) on 16 vCPUs (AMD EPYC).", "HSE06 single point with band energies, 2 runs (spin-polarised): 95 s (11 atoms, 9 k-points, bands at 3 k-points, cell with vacuum) and 2.7 min (22 atoms, 18 k-points, bands at 2 k-points) on 16 vCPUs (AMD EPYC).", "Together these used 3.2 vCPU-hours."]}}